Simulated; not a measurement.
{"formula": "ZnMnSi2O6", "space_group": "C2/c", "property": "infrared spectrum", "method": {"name": "r²SCAN+U (U = 1.7 eV on Mn), from the harmonic vibrations at Γ and the Born charges, with those charges from Berry phases, and with the electronic permittivity in HSE06", "program": "dft", "known_error": "In our tests of r²SCAN on 200 measured infrared and Raman lines of 41 crystals, half of the frequencies were within 1.6% and nine in ten within 7%, soft ones worst, but no intensity was compared with a measurement; none of those tests was on a magnet."}, "notes": ["In our tests HSE06's electronic permittivity was 5% below the measured one in MnO, and 7 to 25% below PBEsol+U's in four oxides.", "By symmetry, the optical modes are 14Ag + 16Bg, seen in Raman spectra alone; and 13Au + 14Bu, seen in infrared spectra alone.", "Only a few kinds of bond are examined in naming a mode's motion, so it may also stretch others.", "The lines are at their harmonic, transverse frequencies. Stability away from Γ wasn't calculated. Intensities are areas, averaged over directions and for a mole of the formula as it's written. A relative one has the largest as 100, and is null where symmetry forbids the line. Brackets give the direction of the field that is absorbed. Only the main shares of the kinetic energy are given.", "The remaining notes are on the crystal's structure and ground state.", "In our tests on oxides of divalent Mn or Ni, the gap in r²SCAN with a U was mostly too narrow, by up to 1.8 eV.", "r²SCAN+U can choose the wrong magnetic order, or give one to a crystal that really has none."], "caution": "Some of these results are doubtful; see the notes after them.", "structure": {"cell": {"a": 9.823, "b": 9.398, "c": 5.355, "beta": 110.96}, "sites": [["Zn", "4e", 0, 0.236, 0.25], ["Mn", "4e", 0, 0.8941, 0.25], ["Si", "8f", 0.1958, 0.4172, 0.7186], ["O", "8f", 0.1177, 0.266, 0.6167], ["O", "8f", 0.1265, 0.0867, 0.1627], ["O", "8f", 0.1451, 0.4756, 0.9599]], "relaxed_in": "r²SCAN+U (U = 1.7 eV on Mn)", "starting_structure": "a calculated one from the Materials Project"}, "values": {"infrared_active_lines": 27, "strongest_line_cm-1": 895, "its_intensity_km_per_mol": 1409, "total_intensity_km_per_mol": 7037, "highest_polar_longitudinal_frequency_cm-1": 1118, "lines": [{"frequency_cm-1": 103, "symmetry": "Bu (⊥ b)", "relative_intensity": 0, "raman_active": false, "kinetic_energy": "O 70%"}, {"frequency_cm-1": 105, "symmetry": "Bg", "relative_intensity": null, "raman_active": true, "kinetic_energy": "Mn 35%, Zn 27%, O 21%"}, {"frequency_cm-1": 118, "symmetry": "Ag", "relative_intensity": null, "raman_active": true, "kinetic_energy": "Zn 72%"}, {"frequency_cm-1": 122, "symmetry": "Bg", "relative_intensity": null, "raman_active": true, "kinetic_energy": "Zn 52%, Mn 36%"}, {"frequency_cm-1": 127, "symmetry": "Ag", "relative_intensity": null, "raman_active": true, "kinetic_energy": "O 68%, Si 24%"}, {"frequency_cm-1": 130, "symmetry": "Bg", "relative_intensity": null, "raman_active": true, "kinetic_energy": "O 51%, Zn 39%"}, {"frequency_cm-1": 131, "symmetry": "Bu (⊥ b)", "relative_intensity": 0, "raman_active": false, "kinetic_energy": "Zn 47%, Mn 42%"}, {"frequency_cm-1": 153, "symmetry": "Bg", "relative_intensity": null, "raman_active": true, "kinetic_energy": "O 45%, Mn 27%, Si 18%"}, {"frequency_cm-1": 155, "symmetry": "Au (∥ b)", "relative_intensity": 8, "raman_active": false, "kinetic_energy": "O 54%, Mn 22%"}, {"frequency_cm-1": 156, "symmetry": "Ag", "relative_intensity": null, "raman_active": true, "kinetic_energy": "Mn 68%, O 16%, Si 15%"}, {"frequency_cm-1": 169, "symmetry": "Au (∥ b)", "relative_intensity": 0, "raman_active": false, "kinetic_energy": "Zn 56%, Mn 35%"}, {"frequency_cm-1": 206, "symmetry": "Bu (⊥ b)", "relative_intensity": 17, "raman_active": false, "kinetic_energy": "Mn 36%, O 35%, Zn 17%"}, {"frequency_cm-1": 222, "symmetry": "Bg", "relative_intensity": null, "raman_active": true, "kinetic_energy": "O 39%, Mn 36%"}, {"frequency_cm-1": 231, "symmetry": "Bu (⊥ b)", "relative_intensity": 6, "raman_active": false, "kinetic_energy": "O 49%, Mn 24%, Zn 23%"}, {"frequency_cm-1": 233, "symmetry": "Ag", "relative_intensity": null, "raman_active": true, "kinetic_energy": "O 61%, Mn 18%, Si 18%"}, {"frequency_cm-1": 234, "symmetry": "Au (∥ b)", "relative_intensity": 15, "raman_active": false, "kinetic_energy": "O 68%, Mn 22%"}, {"frequency_cm-1": 249, "symmetry": "Bg", "relative_intensity": null, "raman_active": true, "kinetic_energy": "O 54%, Zn 30%"}, {"frequency_cm-1": 249, "symmetry": "Ag", "relative_intensity": null, "raman_active": true, "kinetic_energy": "O 61%, Si 24%"}, {"frequency_cm-1": 273, "symmetry": "Bu (⊥ b)", "relative_intensity": 3, "raman_active": false, "kinetic_energy": "O 57%, Mn 27%"}, {"frequency_cm-1": 285, "symmetry": "Bu (⊥ b)", "relative_intensity": 8, "raman_active": false, "kinetic_energy": "O 76%, Si 16%"}, {"frequency_cm-1": 294, "symmetry": "Ag", "relative_intensity": null, "raman_active": true, "kinetic_energy": "O 93%"}, {"frequency_cm-1": 296, "symmetry": "Bg", "relative_intensity": null, "raman_active": true, "kinetic_energy": "O 63%, Mn 35%"}, {"frequency_cm-1": 305, "symmetry": "Au (∥ b)", "relative_intensity": 0, "raman_active": false, "kinetic_energy": "O 90%"}, {"frequency_cm-1": 343, "symmetry": "Bu (⊥ b)", "relative_intensity": 2, "raman_active": false, "kinetic_energy": "O 56%, Zn 24%, Si 18%"}, {"frequency_cm-1": 344, "symmetry": "Ag", "relative_intensity": null, "raman_active": true, "kinetic_energy": "O 80%, Si 20%"}, {"frequency_cm-1": 350, "symmetry": "Au (∥ b)", "relative_intensity": 4, "raman_active": false, "kinetic_energy": "O 94%"}, {"frequency_cm-1": 355, "symmetry": "Bg", "relative_intensity": null, "raman_active": true, "kinetic_energy": "O 89%"}, {"frequency_cm-1": 387, "symmetry": "Ag", "relative_intensity": null, "raman_active": true, "kinetic_energy": "O 87%"}, {"frequency_cm-1": 408, "symmetry": "Bu (⊥ b)", "relative_intensity": 12, "raman_active": false, "kinetic_energy": "O 79%"}, {"frequency_cm-1": 417, "symmetry": "Au (∥ b)", "relative_intensity": 3, "raman_active": false, "kinetic_energy": "Si 51%, O 47%"}, {"frequency_cm-1": 429, "symmetry": "Bg", "relative_intensity": null, "raman_active": true, "kinetic_energy": "O 51%, Si 39%"}, {"frequency_cm-1": 449, "symmetry": "Bg", "relative_intensity": null, "raman_active": true, "kinetic_energy": "O 80%"}, {"frequency_cm-1": 473, "symmetry": "Au (∥ b)", "relative_intensity": 17, "raman_active": false, "kinetic_energy": "O 77%, Si 23%"}, {"frequency_cm-1": 479, "symmetry": "Bu (⊥ b)", "relative_intensity": 50, "raman_active": false, "kinetic_energy": "O 73%, Si 24%"}, {"frequency_cm-1": 484, "symmetry": "Au (∥ b)", "relative_intensity": 0, "raman_active": false, "kinetic_energy": "O 95%"}, {"frequency_cm-1": 513, "symmetry": "Bg", "relative_intensity": null, "raman_active": true, "kinetic_energy": "O 92%"}, {"frequency_cm-1": 520, "symmetry": "Ag", "relative_intensity": null, "raman_active": true, "kinetic_energy": "O 63%, Si 34%"}, {"frequency_cm-1": 526, "symmetry": "Au (∥ b)", "relative_intensity": 7, "raman_active": false, "kinetic_energy": "O 90%"}, {"frequency_cm-1": 530, "symmetry": "Ag", "relative_intensity": null, "raman_active": true, "kinetic_energy": "O 86%"}, {"frequency_cm-1": 551, "symmetry": "Bg", "relative_intensity": null, "raman_active": true, "kinetic_energy": "O 61%, Si 25%"}, {"frequency_cm-1": 556, "symmetry": "Bu (⊥ b)", "relative_intensity": 14, "raman_active": false, "kinetic_energy": "O 67%, Si 20%"}, {"frequency_cm-1": 615, "symmetry": "Bu (⊥ b)", "relative_intensity": 16, "raman_active": false, "kinetic_energy": "O 52%, Si 45%"}, {"frequency_cm-1": 650, "symmetry": "Ag", "relative_intensity": null, "raman_active": true, "kinetic_energy": "O 67%, Si 32%"}, {"frequency_cm-1": 767, "symmetry": "Au (∥ b)", "relative_intensity": 2, "raman_active": false, "kinetic_energy": "Si 85%", "motion": "stretches Si–O"}, {"frequency_cm-1": 771, "symmetry": "Bg", "relative_intensity": null, "raman_active": true, "kinetic_energy": "Si 84%, O 16%", "motion": "stretches Si–O"}, {"frequency_cm-1": 846, "symmetry": "Au (∥ b)", "relative_intensity": 32, "raman_active": false, "kinetic_energy": "O 79%, Si 21%", "motion": "stretches Si–O"}, {"frequency_cm-1": 852, "symmetry": "Bg", "relative_intensity": null, "raman_active": true, "kinetic_energy": "O 79%, Si 21%", "motion": "stretches Si–O"}, {"frequency_cm-1": 895, "symmetry": "Bu (⊥ b)", "relative_intensity": 100, "raman_active": false, "kinetic_energy": "O 65%, Si 35%", "motion": "stretches Si–O"}, {"frequency_cm-1": 937, "symmetry": "Ag", "relative_intensity": null, "raman_active": true, "kinetic_energy": "O 56%, Si 44%", "motion": "stretches Si–O"}, {"frequency_cm-1": 964, "symmetry": "Bg", "relative_intensity": null, "raman_active": true, "kinetic_energy": "O 62%, Si 38%", "motion": "stretches Si–O"}, {"frequency_cm-1": 975, "symmetry": "Bu (⊥ b)", "relative_intensity": 23, "raman_active": false, "kinetic_energy": "O 65%, Si 35%", "motion": "stretches Si–O"}, {"frequency_cm-1": 981, "symmetry": "Ag", "relative_intensity": null, "raman_active": true, "kinetic_energy": "O 71%, Si 29%", "motion": "stretches Si–O"}, {"frequency_cm-1": 997, "symmetry": "Bu (⊥ b)", "relative_intensity": 95, "raman_active": false, "kinetic_energy": "O 76%, Si 24%", "motion": "stretches Si–O"}, {"frequency_cm-1": 1000, "symmetry": "Au (∥ b)", "relative_intensity": 27, "raman_active": false, "kinetic_energy": "O 63%, Si 36%", "motion": "stretches Si–O"}, {"frequency_cm-1": 1001, "symmetry": "Ag", "relative_intensity": null, "raman_active": true, "kinetic_energy": "O 76%, Si 24%", "motion": "stretches Si–O"}, {"frequency_cm-1": 1047, "symmetry": "Au (∥ b)", "relative_intensity": 38, "raman_active": false, "kinetic_energy": "O 87%", "motion": "stretches Si–O"}, {"frequency_cm-1": 1053, "symmetry": "Bg", "relative_intensity": null, "raman_active": true, "kinetic_energy": "O 87%", "motion": "stretches Si–O"}]}, "ground_state": {"method": "r²SCAN+U", "program": "dft", "energy_above_hull_meV_per_atom": 11, "magnetic_order": "antiferromagnetic"}, "notes_on_the_results": {"notes": ["The second strongest line, at 997 cm⁻¹, is 95% as strong as the strongest, so a small error could make them change places.", "The Born charges, as means over directions and each element's atoms, are 2.05 for Zn, 2.36 for Mn, 3.36 for Si and −1.85 for O. A line's dipole needn't follow from the mean Born charges, since their principal values run from −2.95 to −1.17 for O."]}, "run_times": {"this_property": ["r²SCAN+U finite-difference Γ-point phonons with their ground state (40 atoms, 45 k-points, spin-polarised): 12 min on 16 vCPUs (AMD EPYC).", "r²SCAN+U single point with Berry-phase polarisation, 31 runs (40 atoms, 54 k-points, spin-polarised): 17 to 62 s each on 16 vCPUs (AMD EPYC), summing to 24 min.", "HSE06 single point (40 atoms, 12 k-points, spin-polarised): 41 s on 16 vCPUs (AMD EPYC).", "HSE06 DFPT permittivity and Born charges with their ground state (40 atoms, 12 k-points, further k-points of its own for the field's response, spin-polarised): 7.4 min on 32 vCPUs (AMD EPYC).", "Together these used 14 vCPU-hours."]}}